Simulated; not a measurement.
{"formula": "Rb2KRuF6", "space_group": "C2/m", "property": "refractive index and optical absorption", "method": {"name": "r²SCAN by independent particles, moved to HSE06's gap, without excitons, local fields, phonons or spin–orbit coupling", "program": "dft", "known_error": "We have no test on magnets, and in our tests on 54 other crystals with direct gaps over 1.2 eV, it missed the refractive index measured below the gap by 3% on average."}, "notes": ["The onsets share the error of HSE06's gap. In our one test on a magnet of a 4d or 5d metal HSE06's gap was about 2 eV wider than the measured one, and in 44 magnetic insulators of 3d metals it missed by 0.7 eV on average.", "Coordinates of k are in the reciprocal axes of the conventional cell.", "The remaining notes are on the crystal's structure and ground state.", "r²SCAN can choose the wrong magnetic order, or give one to a crystal that really has none."], "caution": "Some of these results are doubtful; see the notes after them.", "structure": {"cell": {"a": 10.9, "b": 6.17, "c": 6.421, "beta": 124.5}, "sites": [["Rb", "4i", 0.2452, 0, 0.7443], ["K", "2a", 0, 0, 0], ["Ru", "2d", 0, 0.5, 0.5], ["F", "4i", 0.2779, 0, 0.2156], ["F", "8j", 0.0343, 0.274, 0.319]], "relaxed_in": "r²SCAN", "starting_structure": "a calculated one from the Materials Project"}, "values": {"refractive_index_at_long_wavelengths": 1.49, "electronic_permittivity": 2.23, "refractive_index_at_589_nm": 1.5, "refractive_index_at_589_nm_by_polarisation": {"at 47° from a": 1.5, "along b": 1.51, "at 12° from c": 1.51}, "birefringence_at_long_wavelengths": 0.012, "birefringence_at_589_nm": 0.013, "abbe_number": null, "onset_of_direct_absorption_at_1_per_μm_eV": 7.15, "onset_above_band_gap_eV": 4.47, "onset_of_direct_absorption_at_10_per_μm_eV": 7.46, "direct_absorption_at_589_nm_per_μm": 0, "efficiency_of_an_ideal_solar_cell_0.5_μm_thick_by_direct_absorption_percent": 0.2}, "ground_state": {"method": "r²SCAN", "program": "dft", "energy_above_hull_meV_per_atom": 1, "magnetic_order": "ferromagnetic", "kind_of_order_is_decided_in_this_method": false}, "notes_on_the_results": {"notes": ["Every transition is moved up by 1.87 eV, which makes the least direct gap 2.68 eV, as in HSE06. That is also its band gap, to within 0.02 eV.", "The transition across r²SCAN's least direct gap, at the zone-boundary point k = (1, 0, 0), is forbidden or nearly so: its Kane energy 2|p|²/m is under 0.01 eV. No transition at that point up to 3.0 eV higher has a mean Kane energy of 1 eV.", "Direct absorption that is under 1 per μm, but can still matter in a thick piece, begins at the least direct gap of 2.68 eV.", "Some polarisation reaches 1 per μm at 7.11 eV, but from 7.87 to 8.22 eV none does, and only at 8.40 eV do they all. The first polarisation lies at 21° from c and the last at 47° from a, 81° apart. In between, the strongest absorption falls back to 0.43 per μm, at 7.98 eV.", "Up to 10 eV, the mean ε₂, smoothed by 0.1 eV, has peaks of 1.3 at 7.6 eV, 1.8 at 9.0 eV and 2.7 at 9.5 eV.", "The mean index rises by 0.0073 from 656 to 486 nm, for an Abbe number of 69.4, which doesn't count, since the crystal absorbs at or near those wavelengths.", "Sunlight (AM1.5G) offers 4.2 mA/cm² above the band gap of 2.67 eV, of which a film 500 nm thick on a mirror, with no reflection at its front, absorbs 0.1. With only the radiative loss of a perfect absorber with that gap, a film's efficiency would be 0.2%. That is as uncertain as the absorption near the edge.", "The shift exceeds the gap that it corrects, so the strength of the absorption near the edge is uncertain. Where that absorption is strong, the index is uncertain too, even at long wavelengths. In a magnet one shift for all transitions is crude, and those within an ion's own shell, which colour many such crystals, are missing.", "A weaker band lies below the main absorption, and the onset at 1 per μm may be either's.", "The remaining notes are on the crystal's structure and ground state.", "The crystal's relaxation began in space group Fm-3m with 10 atoms in the primitive cell, and didn't keep that symmetry.", "The magnetic order is undecided, since the lowest states are too close to rank with confidence.", "Without a U, the gap in r²SCAN of a compound with moments on an open d shell can be several times too narrow.", "The ground state leaves out spin–orbit coupling, which is strong on Ru, and can change or remove the moments, and with them the order and any gap."]}, "run_times": {"this_property": ["HSE06 single point with band energies (10 atoms, 48 k-points, bands at 5 k-points, spin-polarised): 57 s on 16 vCPUs (Intel Xeon).", "r²SCAN single point with independent-particle optics (10 atoms, 6×6×6 k-mesh, 84 bands, k·p interpolation between the k-points, spin-polarised): 17 s on 16 vCPUs (AMD EPYC).", "r²SCAN single point with independent-particle optics (10 atoms, 6×6×6 k-mesh, 1 k-point for the optics, 20 empty bands, spin-polarised): 14 s on 16 vCPUs (AMD EPYC).", "Together these used 23 vCPU-minutes."]}}